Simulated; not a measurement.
{"formula": "WFeIr6", "space_group": "P4/mmm", "property": "magnetic ground state among collinear orders", "method": {"name": "r²SCAN", "program": "dft", "known_error": "On metals of V to Ni other than oxides and halides in our tests, it told rightly whether a magnet has a net moment or is an antiferromagnet in 82 of 96, made strong magnets' net moments 14% too large on average, and gave moments to 13 of 22 that have no magnetic order. Its competing phases and elements may have used any of our builds. Put on one zero, their energies agreed within 0.13 meV per atom in nine of ten, but about one magnetic run in fifty ended in another state."}, "notes": ["The moments are spins alone, and a site's is that within a sphere whose radius is about 0.4 of its atom's shortest bond.", "The values with spin–orbit coupling rest on a further run, with no atom moved and the spins started along c. All the others leave it out.", "Plain r²SCAN's moments in the antiferromagnetic metals that we tested were about right where the measured ones are large, but 1 to 2 μB too high where those are about 2 μB or less. Plain r²SCAN also gives moments, small or large, to many metals that have no magnetic order."], "caution": "Some of these results are doubtful; see the notes after them.", "structure": {"cell": {"a": 5.43, "c": 3.843}, "sites": [["W", "1a", 0, 0, 0], ["Fe", "1c", 0.5, 0.5, 0], ["Ir", "2f", 0, 0.5, 0], ["Ir", "4k", 0.2491, 0.2491, 0.5]], "relaxed_in": "r²SCAN", "starting_structure": "a calculated one from the Alexandria database"}, "values": {"magnetic_order": "antiferromagnetic", "kind_of_order_is_decided_in_this_method": true, "net_moment_μB_per_formula_unit": 0.0, "site_moments_μB": {"Fe": [3.42, -3.42]}, "with_spin_orbit": {"sizes_of_spin_moments_μB": {"Fe": 3.4}}, "without_it_on_the_same_k_points": {"sizes_of_spin_moments_μB": {"Fe": 3.43}}, "list_of_orders": [{"order": "the ground state's order (spins opposed in all of the Fe–Fe pairs at 3.84 Å and all at 5.44 Å)", "energy_meV_per_magnetic_atom": -44}, {"order": "spins opposed in none of the Fe–Fe pairs at 3.84 Å and all at 5.44 Å", "energy_meV_per_magnetic_atom": -28}, {"order": "spins opposed in none of the Fe–Fe pairs at 3.84 Å and half at 5.44 Å", "energy_meV_per_magnetic_atom": -25}, {"order": "spins opposed in all of the Fe–Fe pairs at 3.84 Å and half at 5.44 Å", "energy_meV_per_magnetic_atom": -10.8}, {"order": "parallel spins", "energy_meV_per_magnetic_atom": 0}]}, "ground_state": {"method": "r²SCAN", "program": "dft", "energy_above_hull_meV_per_atom": 0}, "notes_on_the_results": {"notes": ["By their coarse meshes of k-points, the list's energies can be several meV off.", "Spins are opposed in all of the Fe–Fe pairs at 3.84 Å and in all at 5.43 Å. The spins form alternating (111) layers, 2.7 Å apart.", "This is the lowest state found from seven collinear starts. The list's distances and energies, per Fe, are from rougher runs with fewer k-points, on the structure relaxed from parallel spins. With the two compared states relaxed and with the full k-points, this state lies 43 meV per Fe below parallel spins. The list leaves out further states, from +12.4 up.", "By our own fit to the orders' energies, the couplings compete. So a non-collinear order, which this search leaves out, may be lower."]}}